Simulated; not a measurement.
{"formula": "ZnHfN2", "space_group": "P3m1", "property": "surface energy and band edges", "of": {"face": "(1 0 -1 1)", "terminations": ["N, with Hf at 0.37 Å beneath it as cut", "Zn, with N at 0.34 Å beneath it as cut"]}, "method": {"name": "r²SCAN on a slab", "program": "dft"}, "notes": ["The Hf–Hf and Zn–Hf pairs were taken for bonds by their distances alone. Here those atoms are at most weakly bonded to each other, so those pairs are better read as contacts.", "The slab's two sides differ, so its energy and stress are their means, and any pair of numbers is in the order of the terminations.", "The slab is bare and stoichiometric. A learned potential (PET-OMat) chose its cut.", "The values leave out spin–orbit coupling.", "The remaining notes are on the crystal's structure and ground state.", "The gap in r²SCAN is typically 20 to 30% too narrow, by our tests."], "caution": "Some of these results are doubtful; see the notes after them.", "structure": {"cell": {"a": 3.246, "c": 5.281}, "sites": [["Zn", "1a", 0, 0, 0], ["Hf", "1b", "1/3", "2/3", 0.4493], ["N", "1a", 0, 0, 0.6345], ["N", "1c", "2/3", "1/3", 0.1946]], "relaxed_in": "r²SCAN", "starting_structure": "a calculated one from the Materials Project", "slab": {"atoms": 36, "thickness_A": 22.3, "surface_cell": {"a": 3.25, "b": 6.2, "gamma": 74.8}}}, "values": {"mean_surface_energy_J_per_m2": null, "ionisation_energy_eV": null, "electron_affinity_eV": null}, "ground_state": {"method": "r²SCAN", "program": "dft", "energy_above_hull_meV_per_atom": 0, "magnetic_order": "none"}, "notes_on_the_results": {"notes": ["As cut, the slab has an electric field inside, from a polar cut or from charge that passes between its sides, and it wasn't relaxed. Another termination of this face needn't have one. Such a field tilts a slab's levels, and makes its energy depend on its thickness. So its figures are unreliable, and none is given as a value.", "The cut breaks 10.3 Hf–Hf (3.25 Å), 10.3 Hf–N (2.11 to 2.31 Å), 10.3 Zn–Hf (3.02 Å) and 5.1 Zn–N (2.14 Å) bonds per nm², for the two new faces together.", "The remaining notes are on the crystal's structure and ground state.", "Learned potentials relaxed some other structures of this formula and put them higher, and DFT didn't calculate them, so one may still be lower."], "on_the_method": {"known_error": "None applies, since it gives no value."}}, "run_times": {"this_property": ["The learned potential PET-OMat, first guess at the structure, which DFT may not use (4 atoms): 12 s on 4 vCPUs (Intel Xeon).", "The learned potential PET-OMat, screening and relaxations of candidate slabs, 5 runs (at most 128 atoms): from 30 s (1 face) to 3.1 min (12 faces) on 16 vCPUs, summing to 6.1 min.", "r²SCAN single point, 11 runs: from 21 s (8 atoms, 2,210 k-points) to 2.9 min (48 atoms, 85 k-points, cell with vacuum) on 16 vCPUs (AMD EPYC), summing to 13 min.", "r²SCAN single point, 10 runs: from 6 s (4 atoms, 240 k-points) to 1.7 min (4 atoms, 4,131 k-points) on 4 vCPUs, summing to 6.3 min.", "r²SCAN relaxation in a fixed cell, 5 runs (cell with vacuum): from 15 s (24 atoms, 15 k-points, 6 steps) to 88 s (32 atoms, 84 k-points, 6 steps) on 16 vCPUs, summing to 3.6 min.", "HSE06 single point with band energies, 2 runs (4 atoms, 240 k-points, bands at 1 k-point): 9 to 12 s each on 16 vCPUs.", "r²SCAN single point with band energies, 2 runs (4 atoms, bands at 1 k-point): 5 s (196 k-points) and 7 s (240 k-points) on 4 vCPUs (AMD EPYC).", "r²SCAN single point with band energies (44 atoms, 16 k-points, bands at 38 k-points, cell with vacuum): 60 s on 16 vCPUs (AMD EPYC).", "HSE06 single point, 2 runs (cell with vacuum): 7.3 min (24 atoms, 28 k-points) and 8.3 min (28 atoms, 9 k-points) on 16 vCPUs.", "Together these used 11 vCPU-hours.", "These runs were for 5 cuts of its faces together."]}}